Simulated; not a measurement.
{"formula": "RbSr2NpO6", "space_group": "P2_1/c", "property": "relaxed structure and formation energy", "method": {"name": "r²SCAN", "program": "dft", "known_error": "On compounds of Pa to Cm in our tests, with or without rVV10, it missed over 50 measured formation enthalpies by 0.07 to 0.08 eV per atom and 147 volumes by 2.2% on average."}, "notes": ["A learned potential took the relaxation's first steps, and DFT finished it. No distortion of lower symmetry was looked for, except any that an order of spins or orbitals brings, so the crystal may be unstable against one.", "The values with spin–orbit coupling rest on a further run, with no atom moved. All the others leave it out. With Pa to Cm we haven't tested the coupling's effect on the formation energy against measurement, and it can differ much between functionals and between programs.", "The hull is built from a list of measured and predicted phases of these elements, in the same method. Most of those were relaxed by a learned potential and then loosely by DFT, which in a few left the potential's cell as it was.", "In our tests the cohesive energies of Th to Cm missed by up to 1 eV per atom.", "A label such as O1 counts that element's sites, in the structure's order.", "The formation energy is relative to bcc Rb, fcc Sr (ferromagnetic in r²SCAN, unlike the real metal; the moments lower that metal by about 8 meV per Sr atom), α-Np and O₂ molecules.", "Our list of phases has no other structure of this formula, so none was compared.", "Neptunium has no stable isotope, so this crystal is radioactive.", "Where empty 5f levels set the gap, that in r²SCAN can be far narrower than a hybrid functional's, and we haven't tested it against measurement.", "With spin–orbit coupling a gap in r²SCAN is usually too narrow, so it needn't be nearer the real one than the gap without."], "structure": {"cell": {"a": 6.039, "b": 6.48, "c": 10.757, "beta": 123.39}, "sites": [["Rb", "2a", 0, 0, 0], ["Sr", "4e", 0.2148, 0.0186, 0.7204], ["Np", "2d", 0.5, 0, 0.5], ["O", "4e", 0.2018, 0.1481, 0.4886], ["O", "4e", 0.2208, 0.7118, 0.8621], ["O", "4e", 0.4552, 0.1508, 0.3222]], "relaxed_in": "r²SCAN", "before_relaxation": {"source": "a calculated one from the Alexandria database", "space_group": "P2_1/c", "cell": {"a": 6.083, "b": 6.503, "c": 11.04, "beta": 123.33}, "sites": [["Rb", "2a", 0, 0, 0], ["Sr", "4e", 0.2158, 0.0031, 0.7167], ["Np", "2d", 0.5, 0, 0.5], ["O", "4e", 0.2091, 0.1479, 0.4981], ["O", "4e", 0.2106, 0.6906, 0.848], ["O", "4e", 0.4753, 0.1788, 0.3402]]}}, "values": {"formation_energy_eV_per_atom": -2.871, "energy_above_hull_meV_per_atom": 27, "cohesive_energy_eV_per_atom": 5.44, "band_gap_eV": 1.45, "gap_is_direct": false, "least_direct_gap_eV": 1.47, "density_g_per_cm3": 5.61, "volume_Å3_per_atom": 17.57, "magnetic_order": "none", "formation_energy_with_spin_orbit_eV_per_atom": -2.912, "band_gap_with_spin_orbit_eV": 1.1, "least_direct_gap_with_spin_orbit_eV": 1.11, "dimensions_of_bonding": 3, "is_polar": false, "nearest_neighbours_Å": {"Np–O": 1.98, "Sr–O": 2.48, "Rb–O": 2.62}, "neighbours": {"Rb": "10 O (2 at 2.62, 4 at 3.10 to 3.17 and 4 at 3.56 to 3.62 Å, the nearest two 180° apart)", "Sr": "6 O at 2.48 to 2.59 Å", "Np": "6 O (2 at 1.98, 2 at 2.03 and 2 at 2.04 Å) [NpO₆ octahedron, angles 86 to 94°]", "O1": "1 Np at 1.98 Å, 2 Sr at 2.51 and 2.59 Å and 1 Rb at 2.62 Å", "O2": "1 Np at 2.04 Å, 2 Sr at 2.49 and 2.59 Å and 1 Rb at 3.10 Å", "O3": "1 Np at 2.03 Å, 2 Sr at 2.48 and 2.53 Å and 2 Rb at 3.17 and 3.56 Å"}, "shortest_distances_of_other_pairs_Å": {"Sr–Np": 3.61, "Rb–Sr": 3.69, "Sr–Sr": 3.97}, "lowest_mixture_of_other_formulas": [{"formula": "Sr3NpO6", "space_group": "R-3", "share_of_atoms": 0.667, "formation_energy_eV_per_atom": -3.258, "structure_is_from": "Alexandria"}, {"formula": "Rb2NpO4", "space_group": "I4/mmm", "share_of_atoms": 0.233, "formation_energy_eV_per_atom": -2.708, "structure_is_from": "the Materials Project"}, {"formula": "RbO2", "space_group": "Immm", "share_of_atoms": 0.1, "formation_energy_eV_per_atom": -0.936, "structure_is_by_analogy": true}], "energy_above_that_mixture_meV_per_atom": 27}, "notes_on_the_results": {"notes": ["Through its 6 O, Sr shares edges with 1 Sr and 2 Np, and corners with 4 Sr (Sr–O–Sr 120 to 129°) and 2 Np. Through its 6 O, Np shares edges with 4 Sr, and corners with 4 Sr. That count leaves out Rb.", "No moments survive from a start with parallel spins.", "The band gap is indirect, from Γ to the zone-boundary point k = (0.5, 0.5, 0). The least direct gap lies at Γ. Here k is in the reciprocal axes of the conventional cell."]}, "run_times": {"relaxation_and_ground_state": ["The learned potential PET-OMat, first guess at the structure, which DFT may not use (20 atoms): 8 s on 4 vCPUs (AMD EPYC).", "r²SCAN single point, 2 runs (20 atoms, 24 k-points): 13 s and 53 s (spin-polarised) on 4 vCPUs (AMD EPYC).", "r²SCAN single point, 2 runs (20 atoms): 10 s (120 k-points) and 50 s (24 k-points, spin-polarised) on 16 vCPUs (AMD EPYC).", "r²SCAN relaxation (20 atoms, 24 k-points, 21 steps): 99 s on 16 vCPUs (Intel Xeon).", "r²SCAN single point with band energies (20 atoms, 24 k-points, bands at 85 k-points): 14 s on 16 vCPUs (AMD EPYC).", "r²SCAN single point with band energies (20 atoms, 24 k-points, bands at 10 k-points): 20 s on 4 vCPUs (AMD EPYC).", "r²SCAN+SOC single point with band energies, 2 runs (20 atoms, 24 k-points): 57 s (bands at 14 k-points) and 6.2 min (with a search for the band edges over many further k-points) on 16 vCPUs (AMD EPYC).", "Together these used 2.8 vCPU-hours."]}}